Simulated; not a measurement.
{"formula": "MgNi5Al6", "space_group": "Cmmm", "property": "optical response and colour of a metal", "method": {"name": "r²SCAN", "program": "dft", "known_error": "In our tests on 21 metals, its reflectance near 633 nm missed the measured one by 4 percentage points in the median, but by 19 to 28 in copper, TiN and AuAl₂, and in an earlier test by 38 in VN."}, "notes": ["The spectrum is that of independent particles, without local fields or spin–orbit coupling. The free electrons' damping isn't calculated, but taken as 0.1 eV. The transitions between bands are smeared by 0.1 eV, and their lifetimes, which would smooth peaks and dips, are left out.", "A reflectance is a flat surface's at normal incidence, and the colour is that of its mirror reflection in daylight. They and ε are means over polarisations. The film is free-standing and has that mean ε, and the sunlight is AM1.5G. The sphere is far smaller than the wavelength, and a value for a range is a mean over photon energy.", "The lowest plasmon is taken as the first energy at which ε₁ rises through zero with an ε₂ under 2, or under 5 if that zero is sharp. The strongest peak of energy loss can lie far higher. Over 8 eV ε₁ often grazes zero, so the plasmon can be many eV wide, and another zero could have counted. Its energy hasn't been tested against measurement."], "structure": {"cell": {"a": 4.105, "b": 12.344, "c": 5.933}, "sites": [["Mg", "2a", 0, 0, 0], ["Ni", "2d", 0, 0, 0.5], ["Ni", "4i", 0, 0.3373, 0], ["Ni", "4j", 0, 0.3347, 0.5], ["Al", "4l", 0, 0.5, 0.2725], ["Al", "8n", 0, 0.1744, 0.26]], "relaxed_in": "r²SCAN", "starting_structure": "a calculated one from the Alexandria database"}, "values": {"unscreened_plasma_energy_of_free_electrons_eV": 5.44, "least_unscreened_plasma_energy_over_polarisations_eV": 5.08, "polarisation_of_plasmon_and_onset": "along a", "lowest_plasmon_eV": 17.25, "interband_onset_eV": null, "reflectance_percent": {"450 nm": 53, "550 nm": 51, "633 nm": 49, "650 nm": 49}, "permittivity_at_633_nm": {"ε1": 3.2, "ε2": 18}, "interband_ε2": {"0.5 eV": 72, "0.75 eV": 27, "1 eV": 17, "1.25 eV": 9.4, "1.5 eV": 8.7, "2 eV": 17, "3 eV": 11, "5 eV": 13}, "colour_CIELAB": {"L*": 77, "a*": -1, "b*": -2, "C*": 2}, "sunlight_absorbed_by_an_opaque_piece_percent": 41, "daylight_through_a_10_nm_film_percent": 24, "width_of_hyperbolic_range_eV": 0.0, "absorption_of_a_small_sphere_in_water_um2_per_um3": {"400 to 700 nm": 16, "700 to 1350 nm": 8.5}, "mean_interband_ε2_from_800_to_2500_nm": 22}, "ground_state": {"method": "r²SCAN", "program": "dft", "energy_above_hull_meV_per_atom": 103, "magnetic_order": "none"}, "notes_on_the_results": {"notes": ["The free electrons' plasma energy is 5.44 eV (6.1 along a, 5.1 along b and 5.1 along c). The plasmon is given for light polarised along a, where the crystal conducts best. That polarisation's ε₁ first rises through zero at 1.58 eV, but with an ε₂ of 9.1 that is too damped to count as a plasmon. The lowest zero that is sharp, or has little loss, is the plasmon at 17.25 eV.", "Up to 8 eV, the mean ε₂ of the transitions between bands has local peaks of 18 at 2.2 eV and 15 at 4.8 eV. For light polarised along a, the ε₂ of the transitions between bands is already over 1 at 0.3 eV, the lowest energy that is looked at, so no onset is given. A clear window, in which it stays under 1 just above the plasmon, is looked for only where the plasmon lies under 5 eV.", "At 633 nm, depending on the polarisation, it reflects 46% along a, 48% along b and 52% along c, a contrast of 6 points.", "Between 0.5 and 5 eV, a small sphere of it in water absorbs with its most prominent peak at 3.28 eV, where its cross-section for each volume is 35 μm² per μm³ and ε is −1.5 + 8.8i for the polarisation that absorbs most. The sphere's plasmon needs ε₁ near −3.5 and a small ε₂.", "From 2.18 eV to 2.57 eV, ε₁ is negative for one polarisation and positive for another, and that is the widest of several such stretches. But to count as hyperbolic it has to be larger in size than ε₂ in both, and no such range is 0.05 eV wide. Within that stretch it comes nearest at 2.37 eV, where ε is 2.2 + 17i along a, 1.7 + 19i along b and −2.2 + 18i along c."]}, "run_times": {"this_property": ["r²SCAN single point with independent-particle optics (12 atoms, 384 k-points, 135 bands, k·p interpolation between the k-points): 2.4 min on 4 vCPUs (Intel Xeon)."]}}